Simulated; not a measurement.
{"formula": "CaLa2YSb4", "space_group": "P2/m", "property": "Mössbauer parameters", "of": {"nucleus": "121Sb"}, "method": {"name": "r²SCAN+rVV10", "program": "dft", "known_error": "In our tests its isomer shifts missed 16 measured ones by 0.5 mm/s on average, and its quadrupole couplings missed 83 measured ones of various elements, three of them Sb's, by 10% in the median."}, "notes": ["The parameters are for atoms at rest. Velocities are for the γ ray of 37.13 keV. The coupling is eQVzz, for the ground level's tabulated quadrupole moment Q of −543 mb (Stone, IAEA, INDC(NDS)-0833, 2021). A site's number counts its element's sites in the structure's order.", "The isomer shift is against InSb, from the density at the nucleus by a straight line that is fitted to the measured shifts of 16 sites. In our tests that line put InSb itself at +0.47 mm/s, and not at zero. How well it ranks similar crystals hasn't been tested.", "Spin–orbit coupling is left out, which can move the gradients at and beside Sb. In our tests it moved some heavy elements' by next to nothing, and Bi's in Bi₂Se₃ by over half."], "structure": {"cell": {"a": 7.755, "b": 4.545, "c": 7.906, "beta": 109.7}, "sites": [["Ca", "1a", 0, 0, 0], ["La", "1e", 0.5, 0.5, 0], ["La", "1g", 0.5, 0, 0.5], ["Y", "1f", 0, 0.5, 0.5], ["Sb", "2m", 0.2388, 0, 0.7421], ["Sb", "2n", 0.2419, 0.5, 0.2522]], "relaxed_in": "r²SCAN+rVV10", "starting_structure": "a calculated one from the Alexandria database"}, "values": {"sites": {"Sb1": {"isomer_shift_mm_per_s": 0.97, "quadrupole_coupling_mm_per_s": -0.52, "Vzz_1e21_V_per_m2": 1.18, "asymmetry": 0.59, "Vzz_axis": "at 59° to its shortest bond (to Y)"}, "Sb2": {"isomer_shift_mm_per_s": 0.79, "quadrupole_coupling_mm_per_s": -0.9, "Vzz_1e21_V_per_m2": 2.05, "asymmetry": 0.59, "Vzz_axis": "at 65° to its shortest bond (to Y)"}}, "mean_isomer_shift_mm_per_s": 0.88}, "ground_state": {"method": "r²SCAN+rVV10", "program": "dft", "energy_above_hull_meV_per_atom": 66, "magnetic_order": "none"}, "notes_on_the_results": {"notes": ["By Löwdin's projections, Sb1's valence shell holds 1.57 s and 3.95 p electrons, of which the p orbital along the axis of Vzz holds 1.31 electrons, and the two across it 1.32 each on average; Sb2's valence shell holds 1.58 s and 3.93 p electrons, of which the p orbital along the axis of Vzz holds 1.30 electrons, and the two across it 1.32 each on average. These counts move charge from anions to cations, so they compare only between sites with like neighbours, and to about 0.03 electron. In our tests an imbalance of under 0.2 electron followed the gradient poorly. In a few test crystals an s electron was worth about −19 mm/s of shift, and a p electron +1."]}, "run_times": {"this_property": ["r²SCAN+rVV10 single point with electric field gradients, 2 runs (8 atoms): 14 s (686 k-points) and 42 s (1,458 k-points) on 16 vCPUs (AMD EPYC).", "r²SCAN+rVV10 single point (8 atoms, 336 k-points): 21 s on 16 vCPUs (AMD EPYC).", "Together these used 21 vCPU-minutes."]}}